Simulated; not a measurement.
{"formula": "TlCeAlS4", "space_group": "P2_1/m", "property": "band gap", "method": {"name": "HSE06, without phonons or spin–orbit coupling, but for the values that name the coupling", "program": "dft", "known_error": "In our three tests on gaps that end in an empty f level, HSE06 without spin–orbit coupling lay 0 to 1.1 eV above the measured optical gap."}, "notes": ["The change that spin–orbit coupling makes to the gap is from HSE06 made self-consistent with it.", "The remaining notes are on the crystal's structure and ground state.", "r²SCAN leaves the 4f electron of trivalent Ce at the Fermi level, which can make an insulator a metal. A partly filled 4f shell has several states in r²SCAN, and a calculation can end in one that is up to 0.1 eV per atom above the lowest."], "caution": "The crystal's structure or ground state is in some doubt; see the notes after the results.", "structure": {"cell": {"a": 6.506, "b": 6.466, "c": 8.646, "beta": 108.77}, "sites": [["Tl", "2e", 0.2364, 0.25, 0.4387], ["Ce", "2e", 0.2658, 0.25, 0.9438], ["Al", "2e", 0.7212, 0.25, 0.8195], ["S", "2e", 0.9245, 0.25, 0.6581], ["S", "2e", 0.9396, 0.25, 0.0797], ["S", "4f", 0.4851, 0.5096, 0.7889]], "relaxed_in": "r²SCAN+rVV10", "starting_structure": "a calculated one from the Alexandria database"}, "values": {"band_gap_eV": 1.37, "gap_type": "direct", "valence_top_at": "Γ", "conduction_bottom_at": "Γ", "least_direct_gap_eV": 1.37, "band_gap_with_spin_orbit_eV": 1.26, "least_direct_gap_with_spin_orbit_eV": 1.26}, "ground_state": {"method": "r²SCAN+rVV10", "program": "dft", "energy_above_hull_meV_per_atom": 82, "band_gap_eV": 0.58, "band_gap_with_spin_orbit_eV": 0.49, "magnetic_order": "none"}, "notes_on_the_results": {"notes": ["The coupling changes the ground state's gap by at most a third, and on average narrows its direct gaps by under a third of the least one, so the bands are taken not to be inverted by it.", "The remaining notes are on the crystal's structure and ground state.", "Its Ce comes out tetravalent, with no moment, which is doubtful in a compound without N, O, F or Cl: in our tests Ce was trivalent in all 30 such compounds that had a gap and a measured structure, though most of their formulas ask for that. So the real crystal, if it exists, may have moments on Ce, and then a narrower gap or none, whatever the method's usual error."]}, "run_times": {"this_property": ["HSE06 single point with band energies, 3 runs (14 atoms): from 1.8 min (12 k-points, bands at 8 k-points) to 2.4 min (3×3×3 k-mesh, bands at 9 k-points) on 16 vCPUs, summing to 6.2 min.", "HSE06+SOC single point (14 atoms, 3×3×3 k-mesh): 9.7 min on 16 vCPUs (Intel Xeon).", "Together these used 4.2 vCPU-hours."]}}